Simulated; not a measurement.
{"formula": "MnIBr", "space_group": "P2_1/c", "property": "electric field gradients and quadrupole couplings", "method": {"name": "r²SCAN+U+rVV10 (U = 1.7 eV on Mn)", "program": "dft", "known_error": "In our tests on 74 crystals, none a known magnet or with a U, 83 quadrupole couplings lay typically 10% from the measured ones, but small ones can be far off, and in four salts with nearly degenerate d orbitals Fe's Mössbauer splittings were mostly 1.6 to 3 times too large."}, "notes": ["The gradients are for atoms at rest. Vzz is the tensor's principal value of largest size. A coupling is the size of eQVzz/h, for the isotope's tabulated quadrupole moment Q (Stone, IAEA, INDC(NDS)-0833, 2021).", "Spin–orbit coupling is left out, which can move the gradients at and beside I. In our tests it moved some heavy elements' by next to nothing, and Bi's in Bi₂Se₃ by over half.", "The gradients are those of the magnetic state, whose order, uneven filling of the orbitals or slight distortion can give a site a gradient or an asymmetry that the structure's symmetry forbids. Where it makes a site's atoms differ, the largest is given. An NQR line leaves out the hyperfine field of that order, which would split it.", "The remaining notes are on the crystal's structure and ground state.", "In our tests on five chlorides and bromides, the gap in r²SCAN with a U was up to 1.5 eV too narrow.", "r²SCAN+U+rVV10 can choose the wrong magnetic order, or give one to a crystal that really has none."], "caution": "Some of these results are doubtful; see the notes after them.", "values": {"sites": {"Mn": {"Vzz_1e21_V_per_m2": 0.56, "asymmetry": 0.71, "isotope": "55Mn", "quadrupole_coupling_size_MHz": 4.46, "highest_NQR_line_MHz": 1.24}, "I": {"Vzz_1e21_V_per_m2": -1.77, "asymmetry": 0.8, "isotope": "127I", "quadrupole_coupling_size_MHz": 29.5, "highest_NQR_line_MHz": 8.06}, "Br": {"Vzz_1e21_V_per_m2": -4.95, "asymmetry": 0.26, "Vzz_axis": "along a", "isotope": "79Br", "quadrupole_coupling_size_MHz": 36.9, "highest_NQR_line_MHz": 18.7}}}, "structure": {"cell": {"a": 6.682, "b": 7.987, "c": 6.942, "beta": 92.1}, "sites": [["Mn", "4e", 0.0013, 0.1248, 0.2436], ["I", "4e", 0.2588, 0.1214, 0.5915], ["Br", "4e", 0.2182, 0.6288, 0.5914]], "relaxed_in": "r²SCAN+U+rVV10 (U = 1.7 eV on Mn)", "starting_structure": "a calculated one from the Alexandria database"}, "ground_state": {"method": "r²SCAN+U+rVV10", "program": "dft", "energy_above_hull_meV_per_atom": 8, "magnetic_order": "antiferromagnetic"}, "notes_on_the_results": {"notes": ["By Löwdin's projections, Br's p orbital along the axis of Vzz holds 1.89 electrons, and the two across it 1.85 each on average. These counts move charge from anions to cations, so they compare only between sites with like neighbours, and to about 0.03 electron. In our tests an imbalance of under 0.2 electron followed the gradient poorly.", "Where the asymmetry is near 1, Vzz's sign and axis say little."]}, "run_times": {"this_property": ["r²SCAN+U+rVV10 single point with electric field gradients (24 atoms, 60 k-points, spin-polarised): 30 s on 16 vCPUs (AMD EPYC).", "r²SCAN+U+rVV10 single point (24 atoms, 60 k-points, spin-polarised): 46 s on 16 vCPUs (AMD EPYC).", "Together these used 20 vCPU-minutes."]}}